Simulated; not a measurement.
{"material": "amorphous Al₇₆Hf₁₇Si₇ oxynitride with 8% N", "nominal_atomic_percent": {"Al": 29.71, "Hf": 6.65, "N": 4.87, "O": 56.03, "Si": 2.74}, "how_its_cells_were_made": "The learned potential PET-MAD-S 1.6 cooled 6 melts of about 101 atoms (starting temperature 3100 to 3800 K) at 69 to 83 K/ps, with its pressure corrected to DFT's, to 45% of their starting temperature, and then to 300 K in a few ps. VASP, in r²SCAN+rVV10 without spin, then relaxed each glass's atoms and volume at 0 K. Springs kept the hot anions from pairing. So fast a quench leaves more disorder than a real glass has, and the composition may really crystallise or unmix.", "cell": "Number 1 of 6. One cell's values scatter about the glass's.", "atoms_in_the_cell": {"Al": 29, "Hf": 7, "N": 5, "O": 56, "Si": 3}, "structure": {"method": "A learned potential's quench, last relaxed in r²SCAN+rVV10 by our DFT code.", "cubic_cell_side_angstrom": 10.31, "positions_angstrom": {"Al": [[3.99, 1.49, 1.11], [1.66, 5.78, 9.08], [2.23, 6.0, 2.58], [3.8, 4.07, 4.85], [8.6, 8.04, 5.38], [5.21, 6.07, 2.84], [10.17, 8.16, 2.64], [5.86, 7.56, 7.51], [1.85, 8.46, 0.71], [8.22, 2.62, 5.86], [6.08, 2.98, 2.55], [1.59, 8.72, 8.04], [4.83, 9.03, 2.04], [7.68, 0.51, 3.14], [0.6, 3.76, 4.03], [9.39, 5.69, 0.48], [9.8, 9.95, 9.62], [1.33, 3.58, 1.05], [7.27, 0.02, 6.91], [6.09, 4.97, 5.78], [6.12, 8.38, 4.53], [8.87, 7.78, 8.33], [5.14, 9.64, 9.42], [4.53, 6.73, 0.17], [4.54, 1.37, 3.96], [1.03, 3.54, 6.79], [2.13, 0.06, 3.17], [2.48, 0.11, 6.0], [3.43, 7.82, 5.01]], "Hf": [[8.32, 5.4, 3.51], [4.32, 3.78, 9.79], [7.26, 4.66, 8.9], [0.79, 6.54, 5.74], [2.13, 1.4, 9.19], [7.55, 8.35, 1.34], [5.04, 1.96, 7.23]], "N": [[8.85, 6.71, 1.94], [10.11, 2.9, 5.51], [0.67, 2.39, 8.17], [2.73, 2.68, 0.44], [3.85, 0.37, 2.54]], "O": [[6.02, 9.57, 0.61], [5.77, 0.13, 7.95], [9.29, 3.73, 2.81], [8.83, 1.12, 4.35], [7.54, 4.18, 5.2], [7.37, 8.49, 7.68], [4.63, 7.84, 3.56], [3.8, 5.73, 1.81], [6.45, 9.36, 3.03], [10.15, 9.05, 8.09], [6.25, 1.54, 3.63], [5.75, 5.34, 10.02], [8.8, 0.95, 7.06], [2.1, 3.95, 5.32], [3.33, 5.55, 9.49], [6.52, 4.72, 2.69], [8.69, 6.2, 9.21], [8.83, 9.48, 2.41], [1.57, 4.35, 2.63], [10.08, 7.99, 4.42], [7.43, 9.38, 5.37], [3.6, 8.27, 0.87], [9.35, 7.09, 6.67], [4.97, 7.88, 9.0], [6.41, 5.85, 7.3], [0.77, 0.28, 5.83], [0.08, 2.37, 1.02], [5.86, 7.18, 1.52], [1.18, 1.54, 3.66], [1.15, 7.07, 1.72], [8.42, 4.09, 0.37], [5.93, 3.14, 8.67], [1.22, 9.98, 10.03], [0.69, 4.98, 0.05], [8.72, 8.64, 10.04], [3.86, 1.2, 5.61], [10.15, 5.35, 4.46], [8.95, 1.15, 9.56], [7.74, 1.9, 1.84], [4.88, 3.74, 6.21], [1.16, 9.37, 2.18], [5.28, 2.7, 1.01], [4.32, 3.08, 3.51], [7.33, 6.98, 4.54], [4.86, 5.53, 4.57], [2.62, 10.15, 7.73], [1.11, 5.26, 7.44], [2.18, 7.8, 6.58], [8.44, 3.32, 7.78], [1.6, 7.53, 9.37], [3.97, 0.55, 9.91], [2.34, 6.59, 4.28], [3.39, 2.73, 8.2], [6.71, 1.68, 6.18], [5.02, 8.06, 6.0], [2.72, 9.41, 4.59]], "Si": [[8.94, 2.88, 1.42], [9.34, 1.98, 8.22], [0.05, 1.33, 4.87]]}}, "density": {"method": "The volume that VASP's r²SCAN+rVV10 gave after the learned potential's quench.", "known_error": "It was 4% from the measured density (root mean square) in 45 oxide glasses and dense films.", "g_per_cm3": 4.67}, "thermal_conductivity": {"method": "Calculated by the harmonic theory of Allen and Feldman, in r²SCAN+rVV10 without spin, by our plane-wave PAW DFT code. That relaxed the cell's atoms again at its volume, to 0.003 eV/Å, and found its force constants by perturbation theory, at 500 eV and Γ. They were interpolated to 4×4×4 wavevectors, with the long-ranged forces of the Born charges. A mode's diffusivity sums its couplings to the others by the heat flux, and we gave that sum's delta function a Gaussian's standard deviation of 1.5 meV, which is four spacings of the lower half of the modes. The modes have Bose–Einstein statistics, and the structure is frozen at every temperature. Anharmonicity, the long free paths of sound waves, any electrons' heat and a film's interfaces are left out.", "known_error": "It usually reads low, and it failed its check on films. For about 55 bulk oxide glasses at room temperature, it gave a median 0.8 of the measured value, and 0.65 to 1.1 for eight in ten. About a quarter of those were measured as diffusivities, which we multiplied by our own heat capacities. For 19 oxide and nitride films the median was 0.8 too, but that range was 0.5 to 1.6, and it predicted the changes between one laboratory's films no better than assuming none. In–Zn and In–Ga–Zn oxides read 0.45 to 0.75, and no oxide of Hf or Zr could be checked. Other temperatures are nearly unchecked, and the cold values can be much lower still, as Si₃N₄'s was at 100 K.", "at_300_k_w_per_m_k": 1.1, "along_x_y_and_z_at_300_k_w_per_m_k": [1.13, 1.05, 1.14], "by_temperature_w_per_m_k": {"100 K": 0.415, "150 K": 0.658, "200 K": 0.851, "250 K": 0.997, "300 K": 1.1, "400 K": 1.24, "500 K": 1.33, "600 K": 1.37}}, "dielectric_response": {"method": "Perturbation theory in r²SCAN+rVV10 by our DFT code, on a shifted 2×2×2 mesh, with the ions' part from the harmonic modes at Γ. One soft mode can dominate that part in a cell.", "known_error": "These weren't themselves checked against measurements. In 356 oxide cells both constants were a median 2% above those of a method in VASP, whose static constant erred by about 25% against measured oxides. That one was 1.6 to 1.8 times too high for five of nine films with much La or Zr, and only 0.4 to 0.6 of the four highest measured constants, those of Nb₂O₅, SrTa₂O₆, LaLuO₃ and a bismuth borate.", "electronic_dielectric_constant": 3.28, "static_dielectric_constant": 10.4, "mean_born_charges_e": {"Al": 2.85, "Hf": 4.64, "N": -2.38, "O": -2.02, "Si": 3.2}}, "run_times": ["r²SCAN+rVV10 relaxation, perturbation theory with a field and Allen–Feldman sums in our DFT code (100 atoms): 449 s on 16 vCPUs (AMD EPYC)."]}